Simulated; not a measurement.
{"formula": "Y2Au8Ga", "space_group": "Immm", "property": "plasma frequency and Fermi velocity", "method": {"name": "r²SCAN", "program": "The DFT code and BoltzTraP2 26.3.1", "known_error": "In our tests on 28 metals, its plasma frequencies missed the measured ones by 13% in the median and were mostly too high, most of all in the magnets Fe and FeSn, at 1.7 and 2.6 times the measured."}, "notes": ["BoltzTraP2 interpolated the bands from 2966 irreducible k-points. The sums over the Fermi surface are at 300 K, without spin–orbit coupling. The plasma frequency is Drude's, unscreened. All electrons are taken to have one mean free path λ, which isn't calculated. Correlations that make electrons heavier are left out."], "values": {"plasma_frequency_eV": 4.9, "rms_fermi_velocity_1e5_m_per_s": 7.24, "resistivity_times_mean_free_path_1e-16_ohm_m2": 16.0, "lowest_plasma_frequency_eV": 4.15, "highest_plasma_frequency_eV": 5.38, "resistivity_times_mean_free_path_along_best_axis_1e-16_ohm_m2": 13.6, "resistivity_times_mean_free_path_along_worst_axis_1e-16_ohm_m2": 20.1}, "structure": {"cell": {"a": 4.997, "b": 6.699, "c": 12.874}, "sites": [["Y", "4i", 0, 0, 0.2053], ["Au", "4g", 0, 0.2222, 0], ["Au", "4j", 0.5, 0, 0.3271], ["Au", "8l", 0, 0.2929, 0.3781], ["Ga", "2c", 0.5, 0.5, 0]], "relaxed_in": "r²SCAN", "starting_structure": "a calculated one from the Alexandria database"}, "ground_state": {"method": "r²SCAN", "program": "dft", "energy_above_hull_meV_per_atom": 47, "magnetic_order": "none"}, "notes_on_the_results": {"notes": ["The plasma frequency is 5.38 eV along a, 5.09 along b and 4.15 along c, with a root mean square of 4.90. On their own k-mesh, these sums have 0.34 states per eV and atom at the Fermi level.", "The resistivity times λ is 13.6 × 10⁻¹⁶ Ω m² along a, 15.5 along b and 20.1 along c, with a harmonic mean of 16.0."]}, "run_times": {"this_property": ["r²SCAN single point with band energies, 13 runs (11 atoms, 240 k-points): from 9 s (bands at 66 k-points) to 51 s (bands at 552 k-points) on 16 vCPUs, summing to 5.3 min.", "BoltzTraP2, band interpolation and Boltzmann transport, 5 runs (11 atoms, 7 bands): from 9 s (66 irreducible k-points) to 92 s (2,966 irreducible k-points) on 4 vCPUs (AMD EPYC), summing to 2.5 min.", "Together these used 95 vCPU-minutes."]}}